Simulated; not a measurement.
{"formula": "Zr2N2S", "space_group": "P-3m1", "property": "Seebeck coefficient against doping and temperature", "of": {"carriers": "electrons"}, "method": {"name": "Boltzmann equation at a constant relaxation time, on r²SCAN's bands with spin–orbit coupling", "program": "The DFT code and BoltzTraP2 26.3.1", "known_error": "In our tests on 18 doped crystals with gaps under 1 eV in r²SCAN, it missed 76 measured coefficients by 24 μV/K in the median, and nine in ten by under 100."}, "notes": ["BoltzTraP2 interpolated the bands from 158 k-points that symmetry leaves distinct, and misses further points near the edges by about 1 meV.", "Each mass is that of one parabolic band with as many electrons and the same conductivity or Seebeck coefficient. Those are of the electrons alone, and count the undoped crystal's own among them.", "The values without an axis are for grains of all orientations side by side.", "While one sign of carrier conducts, the coefficient depends on how the relaxation time changes with energy, and not on its length. The second set of values has scattering in proportion to the density of states, which in doped crystals missed measurements by more, nearly always falling short, and sometimes had the wrong sign.", "The highest power factor is sought among the dopings of 10¹⁷ to 10²¹ per cm³ that give the coefficient the carriers' own sign, and leave the Fermi level within 0.5 eV of the gap.", "Doping only moves the Fermi level in the static crystal's bands, which is crude at 10²¹ per cm³. Phonon drag and polarons are left out, and whether the crystal can be so doped or so heated isn't calculated.", "The remaining notes are on the crystal's structure and ground state.", "A real form can lie above another if it is made at high pressure or temperature. DFT can also misrank two forms, as r²SCAN puts rutile above anatase, and hcp Co above bcc."], "caution": "Some of these results are doubtful; see the notes after them.", "structure": {"cell": {"a": 3.618, "c": 6.439}, "sites": [["Zr", "2d", "1/3", "2/3", 0.296], ["N", "2d", "1/3", "2/3", 0.6342], ["S", "1a", 0, 0, 0]], "relaxed_in": "r²SCAN", "starting_structure": "a measured one from the Crystallography Open Database"}, "values": {"net_doping_per_cm3": [1e+18, 1e+19, 1e+20, 1e+21], "seebeck_coefficient_microvolt_per_K": {"300 K": [-455, -261, -97, -24], "600 K": [-546, -349, -165, -47], "900 K": [-550, -402, -212, -69]}, "seebeck_coefficient_with_scattering_by_density_of_states_microvolt_per_K": {"300 K": [-404, -214, -67, -11], "600 K": [-496, -300, -123, -22], "900 K": [-480, -350, -165, -34]}, "seebeck_coefficient_by_axis_microvolt_per_K": {"a": {"300 K": [-455, -261, -97, -24], "600 K": [-546, -349, -165, -48], "900 K": [-564, -402, -213, -71]}, "c": {"300 K": [-454, -260, -96, -23], "600 K": [-544, -347, -163, -43], "900 K": [-487, -398, -209, -59]}}, "conductivity_over_relaxation_time_1e18_per_ohm_m_s": {"300 K": [0.064, 0.64, 6.2, 54], "600 K": [0.062, 0.62, 6.1, 54], "900 K": [0.065, 0.6, 6.0, 53]}, "conductivity_over_relaxation_time_by_axis_1e18_per_ohm_m_s": {"a": {"300 K": [0.079, 0.79, 7.7, 68], "600 K": [0.077, 0.77, 7.6, 67], "900 K": [0.081, 0.75, 7.4, 66]}, "c": {"300 K": [0.034, 0.33, 3.2, 27], "600 K": [0.032, 0.32, 3.1, 26], "900 K": [0.035, 0.31, 3.0, 25]}}, "undoped_seebeck_coefficient_microvolt_per_K": {"600 K": -125, "900 K": -119}, "undoped_seebeck_coefficient_with_scattering_by_density_of_states_microvolt_per_K": {"600 K": 113, "900 K": 22}, "undoped_seebeck_coefficient_by_axis_microvolt_per_K": {"a": {"600 K": -287, "900 K": -237}, "c": {"600 K": 288, "900 K": 190}}, "undoped_conductivity_over_relaxation_time_1e18_per_ohm_m_s": {"600 K": 0.00071, "900 K": 0.023}, "undoped_conductivity_over_relaxation_time_by_axis_1e18_per_ohm_m_s": {"a": {"600 K": 0.00076, "900 K": 0.025}, "c": {"600 K": 0.0006, "900 K": 0.019}}, "undoped_carriers_of_each_sign_per_cm3": {"600 K": 6300000000000000.0, "900 K": 2.2e+17}, "fermi_level_above_the_conduction_band_bottom_eV": {"300 K": [-0.07, -0.01, 0.1, 0.44], "600 K": [-0.2, -0.08, 0.08, 0.44], "900 K": [-0.34, -0.17, 0.04, 0.43]}, "conductivity_mass_in_electron_masses": {"300 K": [0.44, 0.44, 0.45, 0.52], "600 K": [0.45, 0.45, 0.46, 0.53], "900 K": [0.47, 0.47, 0.47, 0.53]}, "seebeck_mass_in_electron_masses": {"300 K": [0.74, 0.74, 0.75, 0.8], "600 K": [0.75, 0.75, 0.76, 0.8], "900 K": [0.76, 0.76, 0.77, 0.79]}, "highest_power_factor_over_relaxation_time_1e10_W_per_m_K2_s": {"300 K": 6.1, "600 K": 17, "900 K": 31}, "doping_at_that_power_factor_per_cm3": {"300 K": 6e+19, "600 K": 2e+20, "900 K": 3e+20}, "seebeck_coefficient_at_that_power_factor_microvolt_per_K": {"300 K": -131, "600 K": -131, "900 K": -135}, "gap_of_these_bands_eV": 0.89}, "ground_state": {"method": "r²SCAN", "program": "dft", "energy_above_hull_meV_per_atom": 11, "magnetic_order": "none"}, "notes_on_the_results": {"notes": ["The undoped crystal's own electrons and holes change the coefficient by 10 μV/K or more up to 10¹⁸ per cm³ at 900 K, and the second set's often at heavier doping and lower temperature too. Those values hang on the gap, and on giving electrons and holes the same relaxation time. r²SCAN usually makes a gap too narrow. HSE06 gives these bands a gap of 1.42 eV.", "The bands have a gap of 0.89 eV, against a gap of 0.89 eV without spin–orbit coupling.", "Within 0.3 eV of their bottom, the conduction bands have minima at K (2 valleys). Valleys with a barrier of under 15 meV between them count as one.", "The undoped values hang on the gap, and the coefficient above all on the assumption that electrons and holes have the same relaxation time. At 600 and 900 K the two sets disagree even in its sign, so the bands alone don't settle it. At 600 K they hold only for a perfect crystal, since a real one's defects can outnumber so few carriers. At 300 K the gap is too wide for the sums to give them.", "The remaining notes are on the crystal's structure and ground state.", "The crystal lies 11 meV per atom above another structure of this formula, a measured one (COD 4124514) in space group P6_3/mmc.", "At its size, the gap in r²SCAN is typically 20 to 40% too narrow, by our tests, and can be under half the real one."]}, "run_times": {"this_property": ["r²SCAN+SOC single point with band energies, 2 runs (5 atoms, 196 k-points): 9 s (bands at 72 k-points) and 10 s (bands at 24 k-points) on 4 vCPUs (AMD EPYC).", "r²SCAN+SOC single point with band energies (5 atoms, 196 k-points, bands at 102 k-points): 6 s on 16 vCPUs (AMD EPYC).", "BoltzTraP2, band interpolation and Boltzmann transport (5 atoms, 5 bands, 158 irreducible k-points): 6 s on 4 vCPUs (AMD EPYC).", "BoltzTraP2, band interpolation and search for valleys (5 atoms, 5 bands, 158 irreducible k-points): 5 s on 4 vCPUs (AMD EPYC).", "Together these used 3.6 vCPU-minutes."]}}